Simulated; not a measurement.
{"formula": "Sc4HfAg3", "space_group": "P4/mmm", "property": "surface energy and work function", "of": {"face": "(1 0 1)", "termination": "half a plane of Ag, with Sc at 0.46 Å and Ag at 0.76 Å beneath it as cut"}, "method": {"name": "r²SCAN on a slab", "program": "dft", "known_error": "In our r²SCAN tests, work functions were 0.2 eV too low on average and up to 0.7 (37 faces of 16 crystals), and five elements' mean surface energies within 21% of measurement; compounds' are untested."}, "notes": ["The surface stress is rough: in our test on one face of a metal, it went from 0.8 to 1.9 N/m with the mesh and the thickness.", "The cut leaves half of one plane on each side, and a face that ends in a whole plane can have very different values.", "The slab is bare and stoichiometric. A learned potential (PET-OMat) chose its cut and starting positions, from which r²SCAN relaxed it. A reconstruction may have been missed, and no other thickness was tried.", "The values leave out spin–orbit coupling."], "structure": {"cell": {"a": 3.295, "c": 15.287}, "sites": [["Sc", "2g", 0, 0, 0.1416], ["Sc", "2g", 0, 0, 0.3819], ["Hf", "1c", 0.5, 0.5, 0], ["Ag", "1d", 0.5, 0.5, 0.5], ["Ag", "2h", 0.5, 0.5, 0.2635]], "relaxed_in": "r²SCAN", "starting_structure": "a calculated one from the Alexandria database", "slab": {"atoms": 64, "thickness_A": 12.9, "surface_cell": {"a": 3.3, "b": 31.28, "gamma": 90.0}}}, "values": {"surface_energy_J_per_m2": 1.46, "work_function_eV": 3.64, "tensile_surface_stress_averaged_over_directions_N_per_m": 1.6, "outer_atoms_move_out_from_slab_middle_A": {"Ag": 0.0}}, "ground_state": {"method": "r²SCAN", "program": "dft", "energy_above_hull_meV_per_atom": 36, "magnetic_order": "none"}, "notes_on_the_results": {"notes": ["The cut breaks 23.3 Sc–Ag (2.95 to 2.98 Å), 7.8 Sc–Hf (3.18 Å), 7.8 Sc–Sc (3.30 Å), 5.8 Ag–Ag (3.30 Å) and 1.9 Hf–Hf (3.30 Å) bonds per nm², for the two new faces together.", "Another cut of this face gives 1.48 J/m², as the mean of its two sides."]}, "run_times": {"this_property": ["The learned potential PET-OMat, first guess at the structure, which DFT may not use (8 atoms): 11 s on 4 vCPUs (AMD EPYC).", "The learned potential PET-OMat, screening and relaxations of candidate slabs, 3 runs (at most 112 atoms): from 68 s (1 face) to 4.0 min (15 faces) on 16 vCPUs (AMD EPYC), summing to 6.3 min.", "r²SCAN relaxation in a fixed cell, 2 runs (8 atoms, 121 k-points, cell with vacuum): 47 s (3 steps) and 59 s (4 steps) on 4 vCPUs (Intel Xeon).", "r²SCAN relaxation in a fixed cell, 4 runs (cell with vacuum): from 97 s (32 atoms, 33 k-points, 5 steps) to 9.4 min (64 atoms, 22 k-points, 8 steps) on 16 vCPUs (Intel Xeon), summing to 17 min.", "r²SCAN single point, 5 runs (8 atoms): from 37 s (289 k-points, cell with vacuum) to 3.2 min (1,428 k-points) on 4 vCPUs (Intel Xeon), summing to 7.5 min.", "r²SCAN single point, 5 runs: from 42 s (16 atoms, 714 k-points) to 6.3 min (64 atoms, 34 k-points, cell with vacuum) on 16 vCPUs, summing to 12 min.", "Together these used 10 vCPU-hours.", "These runs were for 6 cuts of its faces together."]}}